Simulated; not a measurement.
{"formula": "Cd2SiAs4", "space_group": "Pnma", "property": "point defect", "of": {"defect": "O on As's site", "site": ["As", "4c", 0.1049, 0.25, 0.9625]}, "method": {"name": "HSE06 supercell at one k-point, with the atoms held where r²SCAN left them after a search in PBEsol, and corrected for its size", "program": "VASP 6.6.1, with our DFT code for the band gap and the permittivities, our DFT code for the step to the valence-band top, and pydefect 0.10.1 for the correction", "known_error": "Twenty donors' levels were 0.13 eV from measured ones on average, but the eight deeper than 0.1 eV were 0.3 off and the worst 1.2. Any check of this hybrid's levels against measurement, here or in the notes, used r²SCAN's step from the supercell's highest filled level to the valence-band top. None was repeated with the hybrid's own step, which is used here. That step is calculated in our DFT code, and is taken to be the same in VASP."}, "notes": ["Only the nearest neighbours are listed, so longer bonds may be left out."], "structure": {"cell": {"a": 7.279, "b": 7.362, "c": 12.652}, "sites": [["Cd", "8d", 0.0986, 0.0158, 0.13], ["Si", "4c", 0.4187, 0.25, 0.9195], ["As", "4c", 0.1049, 0.25, 0.9625], ["As", "4c", 0.1099, 0.25, 0.4264], ["As", "8d", 0.0389, -0.005, 0.673]], "relaxed_in": "r²SCAN", "starting_structure": "a guess, made by putting other elements into another crystal's structure, and relaxing or resizing it with learned potentials"}, "values": {"host_band_gap_eV": 0.77, "stable_charges": [1, -1], "transition_levels": [{"charges": "+1/-1", "above_valence_band_eV": 0.3, "below_conduction_band_eV": 0.47}]}, "ground_state": {"method": "r²SCAN", "program": "our DFT code", "energy_above_hull_meV_per_atom": 6, "magnetic_order": "none"}, "notes_on_the_results": {"notes": ["Charges from +1 to −1 were calculated, in a supercell of 56 atoms whose images lie 10.4 Å apart. There, at one mean-value k-point, away from Γ, VASP relaxed 15 defect structures with PBEsol, and then, with r²SCAN, the best at each charge that the defect held. A relaxation stops, often at its first step in the second functional, once it is predicted to gain under 4 meV more in the first or 8 meV in the second, and that gain is counted. One that runs out of steps may have up to 50 meV left. The size correction (after Kumagai and Oba) uses a static permittivity of 15.3 to 17.7 by axis. Of three sites it is on the one that is lowest at a charge of +1, by 0.01 and 1.07 eV in PBEsol. Its other charges were started only there, and on another site its levels may differ.", "VASP then ran HSE06 on three of the defect's structures and on the perfect cell, with the atoms held. Those are the states that were stable in r²SCAN or might become so, and the hybrid hasn't tested any other charge. The valence-band top is the perfect cell's highest level, moved by HSE06's own step from its k-point to the true top, and the gap of 0.8 eV is HSE06's by our DFT code. The step from the perfect cell's highest filled level to the valence-band top is 0.48 eV, by two HSE06 runs in our DFT code on r²SCAN's structures: the perfect supercell at its one k-point, and the crystal's own cell on a k-mesh. Having only one k-point shifts that level, usually downwards through the exact exchange, and counting the step from it cancels that error.", "As the Fermi level rises through the gap, the defect's charge goes from +1 to −1. (+1/−1) lies 0.30 eV above the valence-band top and 0.47 eV below the conduction-band bottom. It takes more than one electron at once (negative U), and there the charge 0 lies 0.20 eV higher.", "Counting from the valence-band top, the study from r²SCAN's energies, in the same gap, has (+1/−1) at 0.20 eV.", "At a charge of +1, it has 1 Si at 1.63 Å and 2 Cd at 2.47 Å, where As had 1 Si at 2.35 Å and 4 Cd at 2.73 Å (of which 2 Cd are now 3.47 to 3.55 Å away), and lies 0.7 Å off the site. At a charge of −1, it has 1 Si at 1.62 Å and 2 Cd at 2.43 to 2.49 Å, where As had 1 Si at 2.35 Å and 4 Cd at 2.73 Å (of which 2 Cd are now 3.17 to 3.25 Å away), and lies 0.9 Å off the site.", "The remaining notes are on the crystal's structure and ground state.", "At its size, the gap in r²SCAN is typically 20 to 40% too narrow, by our tests, and can be under half the real one."]}, "run_times": {"this_property": ["Our DFT code, r²SCAN single point (28 atoms, 18 k-points): 19 s on 4 vCPUs (Intel Xeon).", "Our DFT code, HSE06 single point with band energies (28 atoms, 24 k-points, bands at 4 k-points): 5.4 min on 32 vCPUs (Intel Xeon).", "Our DFT code, r²SCAN single point with band energies (28 atoms, 32 k-points, bands at 4 k-points): 17 s on 16 vCPUs (Intel Xeon).", "Our DFT code, r²SCAN DFPT Γ-point phonons, permittivity and Born charges with their ground state (28 atoms, 36 k-points, 144-point k-mesh for the density and further k-points of its own for the field's response): 10 min on 16 vCPUs (Intel Xeon).", "pydefect, finite-size charge corrections, 15 runs: 1 to 3 s each on 4 vCPUs (AMD EPYC), summing to 32 s.", "Our DFT code, HSE06 single point of the perfect supercell for the step to the valence-band top (56 atoms, 1 k-point): 37 s on 16 vCPUs (Intel Xeon).", "Our DFT code, HSE06 single point with band edges for the step to the valence-band top (28 atoms, 32 k-points): 1.7 min on 16 vCPUs (Intel Xeon).", "Its runs, timed or not, include those on the perfect crystal, and the semilocal search for the defect's structures."]}}